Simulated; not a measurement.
{"formula": "La7YAl8O24", "space_group": "Pm-3m", "property": "phonon spectrum", "method": {"name": "harmonic phonons by finite displacements in r²SCAN", "program": "Our DFT code for the forces and phonopy 4.13 for the interpolation, with our own scripts for the force constants and sums", "known_error": "In our tests of r²SCAN, 11 of 136 crystals with a measured structure had an imaginary mode, and in 7 crystals whose lowest mode was at 20i to 73i cm⁻¹, VASP's lay within 9 cm⁻¹ of it."}, "notes": ["The force constants are from frozen waves at 4 distinct wavevectors, on a superlattice that is at least 15 Å across.", "The LO–TO splitting is from Born charges and ε∞ found by perturbation theory in our DFT code with r²SCAN.", "The zone's boundary is listed only where a wave doubles the cell.", "But for a few atoms, the crystal's cell is nearly 8 copies of a smaller one.", "The smaller cell's bands and phonon branches are folded into this one's zone, so a gap may be direct, or a state or mode lie at Γ, only by that folding.", "The dispersion's lines are in the reciprocal axes of the conventional cell, and run from Γ up to the wave that doubles the primitive cell. A point with * is interpolated, which is least sure for the lowest branches, and can make a real mode imaginary. At ζ = 0 the longitudinal modes have their shift for that direction. Only the lowest and the highest modes are listed, and … stands for the rest.", "A negative frequency is an imaginary one.", "The remaining notes are on the crystal's structure and ground state.", "The gap in r²SCAN is typically 20 to 30% too narrow, by our tests."], "caution": "Some of these results are doubtful; see the notes after them.", "structure": {"cell": {"a": 7.549}, "sites": [["La", "1a", 0, 0, 0], ["La", "3c", 0, 0.5, 0.5], ["La", "3d", 0.5, 0, 0], ["Y", "1b", 0.5, 0.5, 0.5], ["Al", "8g", 0.2514, 0.2514, 0.2514], ["O", "12i", 0, 0.2506, 0.2506], ["O", "12j", 0.5, 0.253, 0.253]], "relaxed_in": "r²SCAN", "starting_structure": "a calculated one from the Materials Project"}, "values": {"has_imaginary_modes": true, "most_imaginary_frequency_cm-1": -144, "most_imaginary_at": "Γ", "highest_frequency_cm-1": 801, "optical_frequencies_at_gamma_cm-1": [-144, -144, -144, -82, -82, 29, 29, 29, 88, 94, 94, 94, 98, 98, 98, 116, 116, 116, 133, 133, 133, 136, 136, 136, 156, 156, 156, 209, 209, 209, 218, 218, 218, 238, 238, 238, 288, 288, 288, 311, 311, 311, 323, 323, 323, 344, 344, 344, 346, 346, 346, 346, 346, 353, 355, 362, 362, 362, 364, 367, 367, 368, 368, 378, 378, 378, 415, 415, 415, 420, 420, 420, 430, 430, 430, 478, 478, 478, 494, 494, 503, 503, 503, 508, 508, 508, 533, 542, 542, 544, 544, 544, 548, 548, 548, 634, 639, 639, 658, 658, 662, 664, 664, 664, 668, 668, 668, 670, 670, 670, 702, 702, 702, 758, 758, 758, 801], "frequencies_at_zone_boundary_cm-1": {"X": [-110, -109, 30, 30, 69, 82, 82, 88, 88, 96, 96, 114, 115, 115, 115, 117, 120, 121, 136, 136, 138, 146, 146, 151, 152, 163, 163, 165, 165, 175, 175, 188, 188, 196, 198, 198, 200, 209, 265, 268, 268, 276, 276, 293, 295, 296, 311, 314, 314, 321, 321, 321, 321, 323, 336, 338, 345, 347, 357, 357, 359, 359, 399, 410, 410, 413, 424, 424, 425, 425, 432, 437, 437, 441, 441, 443, 458, 461, 462, 463, 481, 481, 488, 488, 499, 499, 510, 511, 530, 530, 533, 533, 555, 560, 560, 578, 578, 585, 598, 604, 604, 605, 610, 611, 664, 665, 666, 667, 673, 673, 674, 674, 716, 740, 740, 751, 758, 758, 785, 796], "M": [43, 58, 58, 91, 92, 93, 93, 105, 105, 105, 111, 111, 116, 116, 117, 123, 126, 129, 129, 133, 148, 149, 149, 149, 154, 154, 156, 157, 174, 183, 184, 184, 185, 190, 190, 197, 202, 208, 215, 215, 234, 243, 243, 249, 273, 273, 278, 281, 301, 310, 318, 318, 330, 335, 335, 341, 374, 374, 376, 381, 401, 402, 402, 403, 419, 419, 419, 421, 447, 447, 447, 448, 449, 450, 451, 451, 451, 455, 455, 457, 483, 484, 484, 484, 485, 485, 488, 493, 544, 546, 546, 557, 574, 574, 577, 580, 580, 588, 593, 594, 596, 596, 600, 600, 608, 608, 614, 624, 669, 670, 670, 672, 739, 759, 759, 771, 775, 783, 783, 794], "R": [57, 57, 57, 104, 104, 111, 111, 111, 112, 112, 112, 113, 113, 116, 116, 116, 136, 136, 136, 138, 138, 138, 143, 144, 145, 145, 146, 146, 146, 174, 174, 174, 184, 184, 184, 200, 200, 200, 201, 201, 205, 205, 205, 208, 209, 223, 223, 223, 369, 370, 370, 370, 370, 378, 378, 378, 394, 394, 394, 398, 398, 399, 399, 399, 400, 400, 400, 401, 401, 403, 403, 403, 474, 474, 475, 475, 475, 475, 475, 475, 476, 476, 476, 477, 477, 477, 482, 482, 566, 573, 573, 573, 576, 582, 582, 582, 582, 582, 584, 584, 584, 597, 597, 597, 611, 611, 611, 618, 618, 620, 620, 620, 765, 778, 778, 778, 789, 789, 789, 801]}, "dispersion_cm-1": {"(ζ, 0, 0)": {"ζ = 0": [-144, -144, -144, -82, -82, 0, 0, 0, 29, 29, 58, 88, 94, 94, 94, 98, 98, 98, 116, 116, 120, 133, 133, 133, 136, 136, 138, 156, 156, 209, "…", 683, 702, 702, 758, 758, 758, 760, 801], "ζ = 1/4*": [-135, -90, -90, -84, 32, 32, 39, 55, 55, 69, 82, 94, 94, 97, 97, 102, 104, 118, 119, 119, 121, "…", 725, 725, 756, 759, 759, 772, 800], "ζ = 1/2": [-110, -109, 30, 30, 69, 82, 82, 88, 88, 96, 96, 114, 115, 115, 115, 117, 119, 121, 136, 136, 137, "…", 740, 740, 751, 758, 758, 785, 796]}, "(ζ, ζ, 0)": {"ζ = 0": [-144, -144, -144, -82, -82, 0, 0, 0, 29, 29, 58, 88, 94, 94, 94, 98, 98, 98, 116, 116, 120, 133, 133, 133, 136, 136, 138, 156, 156, 209, "…", 683, 702, 702, 758, 758, 758, 760, 801], "ζ = 1/4*": [-100, -48, -18, 30, 35, 35, 62, 66, 70, 72, 94, 96, 101, 102, 103, "…", 758, 766, 772, 773, 799], "ζ = 1/2": [43, 58, 58, 91, 92, 93, 93, 105, 105, 105, 111, 111, 116, 116, 117, 123, 126, 129, 129, 133, 148, "…", 759, 759, 771, 775, 783, 783, 794]}, "(ζ, ζ, ζ)": {"ζ = 0": [-144, -144, -144, -82, -82, 0, 0, 0, 29, 29, 58, 88, 94, 94, 94, 98, 98, 98, 116, 116, 120, 133, 133, 133, 136, 136, 138, 156, 156, 209, "…", 683, 702, 702, 758, 758, 758, 760, 801], "ζ = 1/4*": [-60, 36, 36, 60, 71, 71, 75, 75, 82, 82, 102, 102, 102, 103, 104, 104, 117, 117, 125, 128, 131, 131, 132, "…", 750, 750, 768, 773, 773, 777, 799], "ζ = 1/2": [57, 57, 57, 104, 104, 111, 111, 111, 112, 112, 112, 113, 113, 116, 116, 116, 136, 136, 136, 138, 138, 138, 143, 144, 145, 145, 146, 146, 146, 174, 174, 174, 184, 184, 184, 200, 200, 200, "…", 620, 620, 620, 765, 778, 778, 778, 789, 789, 789, 801]}}, "density_of_states": {"bin_width_cm-1": 50, "percent_of_modes": [2, 6, 12, 7, 6, 6, 6, 6, 11, 7, 6, 7, 6, 4, 1, 5, 0], "percent_imaginary": 1.3}, "mean_frequency_cm-1": null, "zero_point_energy_meV_per_atom": null, "vibrational_entropy_J_per_K_mol_atoms": null, "isochoric_heat_capacity_J_per_K_mol_atoms": null}, "ground_state": {"method": "r²SCAN", "program": "our DFT code", "energy_above_hull_meV_per_atom": 20, "magnetic_order": "none"}, "notes_on_the_results": {"notes": ["There are imaginary modes at 2 of the 4 wavevectors that were calculated. The lowest calculated mode is 144i cm⁻¹ at Γ. It has 100% of its kinetic energy on O. O moves furthest. So the crystal would distort at 0 K, unless zero-point motion prevents it. Heat can make such a structure stable, which harmonic phonons can't show.", "The optical frequencies at Γ are without the shift of the longitudinal modes, which takes none above the highest.", "The sums over the modes don't count as values, since they need every mode to be real. With every imaginary mode, which is 1.3% of all, taken as a real one of the same size, the sums over the zone give a mean frequency of 373 cm⁻¹, a zero-point energy of 69.4 meV per atom, and at 298 K an entropy of 19.3 and a heat capacity of 18.6 J/(K·mol of atoms). The lowest gap in the spectrum runs from 677 to 683 cm⁻¹."]}, "run_times": {"this_property": ["Our DFT code, r²SCAN single point (40 atoms, 32 k-points): 14 s on 4 vCPUs (AMD EPYC).", "Our DFT code, r²SCAN single point, 34 runs: from 15 s (40 atoms, 32 k-points) to 48 s (80 atoms, 16 k-points) on 16 vCPUs (AMD EPYC), summing to 17 min.", "Our DFT code, r²SCAN DFPT permittivity and Born charges with their ground state (40 atoms, 3×3×3 k-mesh, further k-points of its own for the field's response): 17 s on 16 vCPUs (AMD EPYC).", "phonopy, phonon spectrum and thermal properties from given force constants (40 atoms): 4 s on 4 vCPUs (AMD EPYC).", "phonopy, phonon density of states from given force constants (40 atoms): 2 s on 4 vCPUs (AMD EPYC).", "phonopy, phonon dispersion from given force constants (40 atoms): 2 s on 4 vCPUs (AMD EPYC).", "Together these used 4.7 vCPU-hours."]}}